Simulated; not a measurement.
{"formula": "HgGeS", "space_group": "P3m1", "property": "lattice thermal conductivity", "of": {"temperature_K": 600}, "method": {"name": "the phonons' Boltzmann equation by relaxation times, with three-phonon and isotope scattering, and wave-like tunnelling between branches, on forces from r²SCAN+rVV10", "program": "The DFT code and phono3py 4.13, with our own scripts for the force constants", "known_error": "In our tests near 300 K, some in PBEsol, crystals that were too anharmonic for this method or had imaginary modes came out at 0.3 to 4 times the measured value."}, "notes": ["The crystal is taken as perfectly ordered, and any mixing of its elements on one kind of site, as in a solid solution, would usually lower the conductivity, and greatly if their masses differ widely.", "Wavevectors q are in the reciprocal axes of the conventional cell.", "The values leave out spin–orbit coupling.", "The remaining notes are on the crystal's structure and ground state.", "Without spin–orbit coupling, a narrow gap in r²SCAN+rVV10 of a compound of Sb, Te, Hg or Tl can be too wide as well as too narrow."], "caution": "Some of these results are doubtful; see the notes after them.", "values": {"conductivity_W_per_m_K": null}, "structure": {"cell": {"a": 3.438, "c": 7.331}, "sites": [["Hg", "1a", 0, 0, 0], ["Ge", "1b", "1/3", "2/3", 0.3986], ["S", "1c", "2/3", "1/3", 0.5833]], "relaxed_in": "r²SCAN+rVV10", "starting_structure": "a calculated one from the Alexandria database"}, "ground_state": {"method": "r²SCAN+rVV10", "program": "dft", "energy_above_hull_meV_per_atom": 83, "magnetic_order": "none"}, "notes_on_the_results": {"notes": ["The conductivity isn't settled, since the fitted force constants give imaginary phonons, among them one of 6i cm⁻¹ at q = (1/6, 1/6, 0) (in the Brillouin zone of P3m1), moving the atoms mostly perpendicular to c, with 94% of its kinetic energy on Hg, which may be the fit's error or a real instability.", "With the imaginary modes simply left out, phono3py gives 0.54 W/(m K) at 600 K, as a mean over directions, with principal values from 0.15 to 0.74. That is by relaxation times and tunnelling, and without four-phonon scattering. It may be far off, and counts as no value. In our test in DFT, five real crystals with modes of up to 110i cm⁻¹ came out at 0.3 to 1.9 times their measured conductivities.", "In its harmonic spectrum, by frozen waves, a mode at Γ or on the zone's boundary is too soft, beside the calculation's noise, to be sure of its frequency or that it's real."]}, "run_times": {"this_property": ["Drawing of randomly displaced supercells: 1 s on 4 vCPUs (AMD EPYC).", "r²SCAN+rVV10 single point, 34 runs: from 8 s (24 atoms, 15 k-points) to 24 s (30 atoms, 3×3×3 k-mesh) on 16 vCPUs, summing to 7.5 min.", "r²SCAN+rVV10 single point, 98 runs: from 9 s (21 atoms, 2×2×2 k-mesh) to 25 s (24 atoms, 12 k-points) on 4 vCPUs (AMD EPYC), summing to 29 min.", "r²SCAN DFPT permittivity and Born charges with their ground state (3 atoms, 243 k-points, 1,944-point k-mesh for the density and further k-points of its own for the field's response): 84 s on 4 vCPUs (AMD EPYC).", "phono3py, harmonic phonons, after a fit of force constants to given forces (3 atoms, 5,819 q-points): 12 s on 16 vCPUs (Intel Xeon).", "phono3py, phonon Boltzmann transport by relaxation times with three-phonon scattering, after a fit of force constants to given forces (3 atoms, 5,819 q-points): 5.7 min on 16 vCPUs (Intel Xeon).", "Together these used 5.6 vCPU-hours."]}}